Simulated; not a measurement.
{"formula": "LaIr3Pd2", "space_group": "P6/mmm", "property": "Bader charges", "method": {"name": "r²SCAN, with Bader's analysis of the density", "program": "our DFT code", "known_error": "In our tests on over 100 crystals, our DFT code's and VASP's mean charges of an element differed by 0.01 e in the median, and by about 0.3 e at most, in perchlorates, where our DFT code's match a calculation with all the electrons."}, "notes": ["A Bader charge is not an oxidation state: in a salt it's usually smaller, and in an alloy it also counts how the atoms share the space.", "Our own script averages the atoms' charges, and gives any maximum of the density on a bond between two like atoms of a non-metal or metalloid to those atoms.", "Electrons between the atoms, as in an electride, count as an atom's unless the density has a maximum there.", "The values leave out spin–orbit coupling."], "values": {"mean_charges_e": {"La": 1.73, "Ir": -0.41, "Pd": -0.25}, "mean_basin_volumes_Å3": {"La": 19.4, "Ir": 18.9, "Pd": 15.5}}, "structure": {"cell": {"a": 5.308, "c": 4.388}, "sites": [["La", "1a", 0, 0, 0], ["Ir", "3g", 0.5, 0, 0.5], ["Pd", "2c", "1/3", "2/3", 0]], "relaxed_in": "r²SCAN", "starting_structure": "a calculated one from the Alexandria database"}, "ground_state": {"method": "r²SCAN", "program": "our DFT code", "energy_above_hull_meV_per_atom": 56, "magnetic_order": "none"}, "run_times": {"this_property": ["Our DFT code, r²SCAN single point with Bader charges (6 atoms, 1,100 k-points): 15 s on 4 vCPUs (AMD EPYC)."]}}